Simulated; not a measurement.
{"material": "GaS on Mo₀.₂₅W₀.₇₅Se₂", "family": "stacked monolayers of unlike semiconductors", "design": {"first": "Mo0.25W0.75Se2", "second": "GaS"}, "what": "The band offsets of one monolayer on another. The barrier for an electron is the second sheet's conduction edge less the first's, and for a hole the first's valence edge less the second's. Where a sheet's two faces are of different elements, the one named last faces the other sheet. A polar sheet's free structure may be given either way up. No sheet's stability was tested. Structures are Cartesian, in Å.", "method": "Each free sheet is relaxed in r²SCAN+rVV10 within its structure type, after a rough relaxation in PBEsol. Its band edges against the vacuum are HSE06's, with r²SCAN's shift by spin–orbit coupling. A slightly strained common cell, relaxed in r²SCAN+rVV10, adds the dipole that joining makes. It stands for a twisted or incommensurate stack, on which the spacing and binding depend. The sheets' mixing of states and screening of each other are left out, as are excitons, and an alloy is one ordered cell. All is in VASP, without spin polarisation.", "check_against_measurements": {"summary": "No barrier for electrons was scored against a measurement in this family. Five between dichalcogenides of Mo, W or Pt were missed by 0.07 eV on average (Baranowski 2017, Li 2021, Catanzaro 2023, Zhao 2024, Zhang 2025). The one that was found for another sheet, from MoS₂ into BN, is converted from two measurements for holes that disagree (Xing 2020, Huberich 2026), and the calculation is 1.3 eV under their mean. The barrier for holes failed its check, mostly through doubtful measurements that it missed by up to 2.8 eV, as from WSe₂ into SnS₂ (Zribi 2019). It was 0.4 to 0.5 eV too small into BN from three dichalcogenides (Ulstrup 2019, Sushko 2020, Magorrian 2022), and 0.4 too large from MoSe₂ into PbI₂ (Xiao 2020). From WS₂ into GaS it is 0.97 eV, against 0.58 for stoichiometric GaS and 0.92 for a sulphur-poor film (Lu 2021). The least change below is a guess from those misses. No binding energy was checked.", "properties": {"barrier for electrons": {"bar": "unchecked", "least_change_taken_as_resolved": "0.6 eV"}}, "failed": {"barrier for holes": "an error in a change of 1.12 eV, against a bar of 0.35 and 1.07 for predicting no change, mostly through three doubtful measurements among nine"}}, "caution": "Some of these results are doubtful; see the notes after them.", "first": {"name": "Mo0.25W0.75Se2", "formula": "MoW3Se8", "structure_type": "trigonal prisms, with the metals ordered in a 2×2 cell", "edges_against_the_facing_vacuum_eV": {"r2SCAN": {"valence": -5.37, "conduction": -3.743}, "HSE06": {"valence": -5.562, "conduction": -3.591}, "HSE06_with_spin_orbit_shift": {"valence": -5.36, "conduction": -3.618}}, "edges_in_this_cell's_zone": ["K", "K"], "gap_eV": 1.741, "least_direct_gap_eV": 1.741, "vacuum_rise_from_far_to_facing_side_eV": -0.0, "before_relaxing": {"symbols": ["Se", "Mo", "Se", "Se", "W", "Se", "Se", "W", "Se", "Se", "W", "Se"], "cell": [[6.7072, 0.0, 0.0], [-3.3536, 5.808606, 0.0], [0.0, 0.0, 17.349461]], "positions": [[-0.0, 1.936202, 7.0], [0.0, 0.0, 8.674731], [-0.0, 1.936202, 10.349461], [-1.6768, 4.840505, 7.0], [-1.6768, 2.904303, 8.674731], [-1.6768, 4.840505, 10.349461], [3.3536, 1.936202, 7.0], [3.3536, 0.0, 8.674731], [3.3536, 1.936202, 10.349461], [1.6768, 4.840505, 7.0], [1.6768, 2.904303, 8.674731], [1.6768, 4.840505, 10.349461]]}, "relaxed": {"symbols": ["Se", "Mo", "Se", "Se", "W", "Se", "Se", "W", "Se", "Se", "W", "Se"], "cell": [[6.612208, 0.0, 0.0], [-3.306104, 5.72634, 0.0], [0.0, 0.0, 17.330514]], "positions": [[-0.0, 1.909514, 7.0], [-0.0, 0.0, 8.665257], [-0.0, 1.909514, 10.330514], [-1.652416, 4.771583, 7.0], [-1.647469, 2.866394, 8.665257], [-1.652416, 4.771583, 10.330514], [3.306104, 1.90878, 7.003111], [-0.0, 5.719893, 8.665257], [3.306104, 1.90878, 10.327403], [1.652416, 4.771583, 7.0], [1.647469, 2.866394, 8.665257], [1.652416, 4.771583, 10.330514]]}}, "second": {"name": "GaS", "formula": "GaS", "structure_type": "like GaSe, with pairs of bonded cations", "edges_against_the_facing_vacuum_eV": {"r2SCAN": {"valence": -6.477, "conduction": -3.628}, "HSE06": {"valence": -6.811, "conduction": -3.51}, "HSE06_with_spin_orbit_shift": {"valence": -6.807, "conduction": -3.509}}, "edges_in_this_cell's_zone": ["0.34 Å⁻¹ from Γ", "M"], "gap_eV": 3.297, "least_direct_gap_eV": 3.82, "vacuum_rise_from_far_to_facing_side_eV": 0.0, "before_relaxing": {"symbols": ["S", "Ga", "Ga", "S"], "cell": [[3.4958, 0.0, 0.0], [-1.7479, 3.027452, 0.0], [0.0, 0.0, 18.517846]], "positions": [[0.0, 2.018301, 7.0], [0.0, 0.0, 8.038923], [0.0, 0.0, 10.478923], [0.0, 2.018301, 11.517846]]}, "relaxed": {"symbols": ["S", "Ga", "Ga", "S"], "cell": [[3.574396, 0.0, 0.0], [-1.787198, 3.095518, 0.0], [0.0, 0.0, 18.595889]], "positions": [[-0.0, 2.063679, 7.0], [-0.0, 0.0, 8.078039], [-0.0, 0.0, 10.51785], [-0.0, 2.063679, 11.595889]]}}, "alignment": "type I, with both carriers lowest in Mo₀.₂₅W₀.₇₅Se₂", "barriers_from_first_into_second_eV": {"electron": 0.085, "hole": 1.471}, "stack": {"principal_strains": [[-0.0126, -0.0126], [0.0131, 0.0131]], "spacing_A": 3.525, "rigid_binding_meV_per_A2": 14.83, "rise_of_second_sheet_by_the_dipole_eV": -0.024, "before_relaxing": {"symbols": ["Se", "Mo", "Se", "Se", "W", "Se", "Se", "W", "Se", "Se", "W", "Se", "Se", "Mo", "Se", "Se", "W", "Se", "Se", "W", "Se", "Se", "W", "Se", "Se", "Mo", "Se", "Se", "W", "Se", "Se", "W", "Se", "Se", "W", "Se", "Se", "Mo", "Se", "Se", "W", "Se", "Se", "W", "Se", "Se", "W", "Se", "S", "Ga", "Ga", "S", "S", "Ga", "Ga", "S", "S", "Ga", "Ga", "S", "S", "Ga", "Ga", "S", "S", "Ga", "Ga", "S", "S", "Ga", "Ga", "S", "S", "Ga", "Ga", "S", "S", "Ga", "Ga", "S", "S", "Ga", "Ga", "S", "S", "Ga", "Ga", "S", "S", "Ga", "Ga", "S", "S", "Ga", "Ga", "S", "S", "Ga", "Ga", "S"], "cell": [[13.057128, 0.0, 0.0], [-6.528564, 11.307804, 0.0], [0.0, 0.0, 25.265403]], "positions": [[0.0, 1.885359, 7.0], [0.0, 0.0, 8.665257], [0.0, 1.885359, 10.330514], [-1.631513, 4.711223, 7.0], [-1.626629, 2.830134, 8.665257], [-1.631513, 4.711223, 10.330514], [3.264282, 1.884634, 7.003111], [0.0, 5.647537, 8.665257], [3.264282, 1.884634, 10.327403], [1.631513, 4.711223, 7.0], [1.626629, 2.830134, 8.665257], [1.631513, 4.711223, 10.330514], [-3.264282, 7.539261, 7.0], [-3.264282, 5.653902, 8.665257], [-3.264282, 7.539261, 10.330514], [-4.895795, 10.365125, 7.0], [-4.89091, 8.484037, 8.665257], [-4.895795, 10.365125, 10.330514], [0.0, 7.538536, 7.003111], [-3.264282, 11.301439, 8.665257], [0.0, 7.538536, 10.327403], [-1.632769, 10.365125, 7.0], [-1.637653, 8.484037, 8.665257], [-1.632769, 10.365125, 10.330514], [6.528564, 1.885359, 7.0], [6.528564, 0.0, 8.665257], [6.528564, 1.885359, 10.330514], [4.897051, 4.711223, 7.0], [4.901935, 2.830134, 8.665257], [4.897051, 4.711223, 10.330514], [9.792846, 1.884634, 7.003111], [6.528564, 5.647537, 8.665257], [9.792846, 1.884634, 10.327403], [8.160077, 4.711223, 7.0], [8.155193, 2.830134, 8.665257], [8.160077, 4.711223, 10.330514], [3.264282, 7.539261, 7.0], [3.264282, 5.653902, 8.665257], [3.264282, 7.539261, 10.330514], [1.632769, 10.365125, 7.0], [1.637654, 8.484037, 8.665257], [1.632769, 10.365125, 10.330514], [6.528564, 7.538536, 7.003111], [3.264282, 11.301439, 8.665257], [6.528564, 7.538536, 10.327403], [4.895795, 10.365125, 7.0], [4.890911, 8.484037, 8.665257], [4.895795, 10.365125, 10.330514], [9.34955, 1.329775, 18.265403], [10.856142, 2.779493, 17.187364], [10.856142, 2.779493, 14.747553], [9.34955, 1.329775, 13.669514], [6.838564, 3.939268, 18.265403], [8.345156, 5.388987, 17.187364], [8.345156, 5.388987, 14.747553], [6.838564, 3.939268, 13.669514], [5.834169, 0.459943, 18.265403], [7.340761, 1.909662, 17.187364], [7.340761, 1.909662, 14.747553], [5.834169, 0.459943, 13.669514], [4.327578, 6.548761, 18.265403], [5.83417, 7.99848, 17.187364], [5.83417, 7.99848, 14.747553], [4.327578, 6.548761, 13.669514], [3.323183, 3.069437, 18.265403], [4.829775, 4.519156, 17.187364], [4.829775, 4.519156, 14.747553], [3.323183, 3.069437, 13.669514], [-4.209775, 10.897917, 18.265403], [3.825381, 1.039831, 17.187364], [3.825381, 1.039831, 14.747553], [-4.209775, 10.897917, 13.669514], [1.816592, 9.158255, 18.265403], [3.323184, 10.607973, 17.187364], [3.323184, 10.607973, 14.747553], [1.816592, 9.158255, 13.669514], [0.812197, 5.67893, 18.265403], [2.318789, 7.128649, 17.187364], [2.318789, 7.128649, 14.747553], [0.812197, 5.67893, 13.669514], [-0.192197, 2.199606, 18.265403], [1.314395, 3.649324, 17.187364], [1.314395, 3.649324, 14.747553], [-0.192197, 2.199606, 13.669514], [5.331972, 10.028086, 18.265403], [0.31, 0.17, 17.187364], [0.31, 0.17, 14.747553], [5.331972, 10.028086, 13.669514], [-1.698789, 8.288423, 18.265403], [-0.192197, 9.738142, 17.187364], [-0.192197, 9.738142, 14.747553], [-1.698789, 8.288423, 13.669514], [10.353945, 4.809099, 18.265403], [-1.196591, 6.258818, 17.187364], [-1.196591, 6.258818, 14.747553], [10.353945, 4.809099, 13.669514], [7.842958, 7.418592, 18.265403], [-3.707577, 8.868311, 17.187364], [-3.707577, 8.868311, 14.747553], [7.842958, 7.418592, 13.669514]]}, "relaxed": {"symbols": ["Se", "Mo", "Se", "Se", "W", "Se", "Se", "W", "Se", "Se", "W", "Se", "Se", "Mo", "Se", "Se", "W", "Se", "Se", "W", "Se", "Se", "W", "Se", "Se", "Mo", "Se", "Se", "W", "Se", "Se", "W", "Se", "Se", "W", "Se", "Se", "Mo", "Se", "Se", "W", "Se", "Se", "W", "Se", "Se", "W", "Se", "S", "Ga", "Ga", "S", "S", "Ga", "Ga", "S", "S", "Ga", "Ga", "S", "S", "Ga", "Ga", "S", "S", "Ga", "Ga", "S", "S", "Ga", "Ga", "S", "S", "Ga", "Ga", "S", "S", "Ga", "Ga", "S", "S", "Ga", "Ga", "S", "S", "Ga", "Ga", "S", "S", "Ga", "Ga", "S", "S", "Ga", "Ga", "S", "S", "Ga", "Ga", "S"], "cell": [[13.057128, 0.0, 0.0], [-6.528564, 11.307804, 0.0], [0.0, 0.0, 25.451873]], "positions": [[0.001239, 1.884279, 7.0], [-0.000836, -0.001666, 8.678319], [0.001728, 1.880284, 10.355312], [-1.631889, 4.714152, 7.004131], [-1.624675, 2.831292, 8.680719], [-1.625585, 4.710413, 10.365707], [3.265736, 1.883724, 7.00891], [0.002509, 5.648138, 8.686621], [3.263311, 1.878701, 10.362937], [1.63422, 4.712772, 7.004969], [1.62871, 2.828867, 8.683133], [1.634752, 4.707567, 10.367557], [-3.263624, 7.537272, 7.006307], [-3.262688, 5.654128, 8.687533], [-3.264843, 7.537601, 10.371269], [-4.896314, 10.363661, 7.002726], [-4.892202, 8.481678, 8.68591], [-4.902051, 10.361835, 10.362004], [-4.2e-05, 7.539123, 7.010737], [-3.264882, 11.298948, 8.685477], [0.001208, 7.538936, 10.369151], [-1.631142, 10.364942, 7.006408], [-1.637493, 8.483277, 8.68905], [-1.634629, 10.363681, 10.371675], [6.527948, 1.88418, 7.006147], [6.527003, 0.001095, 8.688068], [6.530114, 1.88658, 10.370427], [4.895854, 4.711903, 7.007051], [4.901856, 2.829586, 8.688341], [4.896529, 4.710544, 10.371991], [9.79195, 1.886208, 7.006312], [6.528245, 5.647642, 8.688706], [9.797061, 1.889346, 10.35648], [8.161367, 4.713228, 7.006047], [8.155346, 2.831977, 8.685878], [8.163639, 4.713309, 10.369822], [3.262899, 7.537283, 7.005738], [3.264906, 5.654088, 8.688472], [3.26151, 7.54198, 10.369685], [1.62929, 10.366067, 7.004824], [1.636592, 8.485652, 8.687626], [1.631402, 10.371087, 10.367182], [6.527937, 7.537394, 7.009489], [3.262475, 11.303916, 8.681753], [6.52376, 7.539893, 10.364431], [4.895419, 10.364966, 7.000815], [4.888781, 8.484162, 8.684465], [4.892564, 10.369715, 10.357594], [9.349922, 1.328518, 18.45022], [10.8556, 2.779301, 17.390487], [10.854103, 2.779628, 14.948486], [9.347413, 1.325294, 13.895872], [6.838235, 3.93981, 18.451873], [8.344824, 5.388477, 17.391257], [8.343677, 5.387787, 14.946567], [6.835858, 3.937848, 13.887273], [5.833429, 0.459051, 18.450779], [7.342204, 1.909481, 17.392505], [7.337185, 1.908551, 14.949234], [5.834539, 0.458282, 13.887254], [4.326388, 6.549302, 18.451635], [5.834233, 7.997836, 17.39268], [5.835872, 7.995324, 14.948599], [4.329378, 6.547366, 13.887577], [3.326162, 3.070727, 18.451712], [4.830844, 4.520992, 17.391124], [4.830171, 4.520894, 14.947662], [3.324712, 3.073719, 13.889722], [-4.209835, 10.900789, 18.449886], [3.826967, 1.04299, 17.391877], [3.827714, 1.04186, 14.949642], [-4.204437, 10.904331, 13.894824], [1.818619, 9.15619, 18.450825], [3.32406, 10.605352, 17.39133], [3.322582, 10.605654, 14.948402], [1.818364, 9.152343, 13.888356], [0.810839, 5.679022, 18.450655], [2.318115, 7.125836, 17.391106], [2.317924, 7.12751, 14.946649], [0.807094, 5.681583, 13.887397], [-0.192381, 2.197912, 18.449269], [1.31612, 3.649755, 17.391088], [1.315601, 3.653894, 14.946854], [-0.194299, 2.201908, 13.900802], [5.331358, 10.028746, 18.450801], [0.309318, 0.170715, 17.391091], [0.312783, 0.170777, 14.949738], [5.33571, 10.026115, 13.898682], [-1.697745, 8.288792, 18.45141], [-0.191665, 9.737382, 17.393306], [-0.192064, 9.738231, 14.948666], [-1.697636, 8.290444, 13.884749], [-2.703684, 4.808009, 18.451456], [-1.198582, 6.258741, 17.390226], [-1.199205, 6.260141, 14.945294], [-2.709216, 4.808586, 13.890877], [7.843383, 7.418449, 18.451739], [-3.709388, 8.869401, 17.392311], [-3.706453, 8.866366, 14.946875], [7.845766, 7.418803, 13.886287]]}}, "notes_on_the_results": {"warnings": ["One barrier is too near zero for this method to settle the type of alignment."]}, "run_times": ["r²SCAN+rVV10 relaxation of a free sheet in VASP, on 5×5 k-points (12 atoms): 1,247 s on 16 vCPUs (Intel Xeon).", "r²SCAN and HSE06 bands of a free sheet in VASP, on 6×6 k-points (12 atoms): 261 s on 60 vCPUs (Intel Xeon).", "r²SCAN bands of a free sheet with spin–orbit coupling in VASP, on 6×6 k-points (12 atoms): 199 s on 60 vCPUs (Intel Xeon).", "r²SCAN+rVV10 relaxation of a free sheet in VASP, on 9×9 k-points (4 atoms): 364 s on 16 vCPUs (AMD EPYC).", "r²SCAN and HSE06 bands of a free sheet in VASP, on 18×18 k-points (4 atoms): 616 s on 16 vCPUs (AMD EPYC).", "r²SCAN bands of a free sheet with spin–orbit coupling in VASP, on 36×36 k-points (4 atoms): 1,015 s on 16 vCPUs (AMD EPYC).", "r²SCAN+rVV10 search for the stack's spacing in VASP, on 2×2 k-points (100 atoms): 1,478 s on 60 vCPUs (Intel Xeon).", "r²SCAN+rVV10 relaxation of the stack in VASP, on 2×2 k-points (100 atoms): 1,895 s on 60 vCPUs (Intel Xeon).", "r²SCAN+rVV10 energy and dipole of the stack in VASP, on 2×2 k-points (100 atoms): 4,088 s on 60 vCPUs (Intel Xeon).", "r²SCAN+rVV10 energy and dipole of the stack's lower sheet in VASP, on 2×2 k-points (48 atoms): 426 s on 60 vCPUs (Intel Xeon).", "r²SCAN+rVV10 energy and dipole of the stack's upper sheet in VASP, on 2×2 k-points (52 atoms): 1,440 s on 60 vCPUs (Intel Xeon)."]}